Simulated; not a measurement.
{"formula": "Ni9S8", "space_group": "Fm-3m", "property": "orbital make-up of the electronic states", "method": {"name": "r²SCAN, with Löwdin's projections of the states", "program": "our DFT code", "known_error": "In our tests on 61 crystals, our DFT code and VASP agreed within 0.05 eV on a centre and 1 point on a share nine times in ten, but another choice of orbitals often changes a share by 10 to 60% of itself, and typically moves a centre by 0.1 eV, or by 0.3 for an early metal's d and 0.7 for a metal's p."}, "notes": ["Our DFT code projects the states on free atoms' orbitals, made orthogonal by Löwdin's method, and our own script averages over energy, so counts and shares are approximate.", "A shell's centre is the mean energy of the middle 80% of its filled states, over all its element's atoms, and its marks are the means around their 10% and 90% points. Its count includes its share of the bonds, so a formally empty shell has one too.", "Energies are from the Fermi level, and states are counted down to −12 eV, or −17 for S 3p. A shell may have gaps between its marks, so its centre is a mean and needn't be a level. Weight in a distant band can pull a mark far out, and the centre too.", "Densities of states are of both spins, and are converged to about 5%, except beside narrow peaks and in dips. Those at the Fermi level are averaged over about 0.1 eV, so beside a steep edge they take in its tail.", "The rest of the states lies in shells that aren't named, such as most elements' outer s, or in no orbital, as between the atoms. Most metals' empty p shells aren't projected on, so their neighbours' counts and shares take in part of that weight.", "The remaining notes are on the crystal's structure and ground state.", "r²SCAN can give a metal moments that are too large, or that the real one lacks, and can choose the wrong order."], "caution": "The crystal's structure or ground state is in some doubt; see the notes after the results.", "values": {"filled_shells": {"Ni 3d": {"electrons_per_atom": 8.7, "centre_eV": -2.5, "lower_mark_eV": -5.1, "upper_mark_eV": -1.0}, "S 3p": {"electrons_per_atom": 4.6, "centre_eV": -5.13, "lower_mark_eV": -6.9, "upper_mark_eV": -1.4}}, "states_at_the_fermi_level_per_eV_per_atom": 0.74, "mean_states_per_eV_per_atom_in_ranges_from_the_fermi_level": {"−1.5 to 0 eV": 0.81, "−0.3 to 0 eV": 0.75, "0 to 0.3 eV": 0.76, "0 to 1.5 eV": 0.62}, "shares_at_the_fermi_level_percent": {"Ni 3d": 59, "S 3p": 36, "the rest": 5}, "states_at_the_fermi_level_per_eV_per_atom_of_its_element": {"Ni 3d": 0.83, "S 3p": 0.57}}, "structure": {"cell": {"a": 10.006}, "sites": [["Ni", "4a", 0, 0, 0], ["Ni", "32f", 0.3731, 0.3731, 0.3731], ["S", "8c", 0.25, 0.25, 0.25], ["S", "24e", 0.2428, 0, 0]], "relaxed_in": "r²SCAN", "starting_structure": "a guess, made by putting other elements into another crystal's structure, and relaxing or resizing it with learned potentials"}, "ground_state": {"method": "r²SCAN", "program": "our DFT code", "energy_above_hull_meV_per_atom": 26, "magnetic_order": "ferromagnetic"}, "notes_on_the_results": {"notes": ["Within 1.5 eV of the Fermi level the density of states, per eV and atom and averaged over about 0.1 eV, is highest (1.73) at the lower end of that range. Within 1.5 eV of the Fermi level it is lowest (0.14) at +1.25 eV.", "The remaining notes are on the crystal's structure and ground state.", "Another structure of this formula, one from the Materials Project in space group C222, lies 9 meV per atom below the crystal."]}, "run_times": {"this_property": ["Our DFT code, r²SCAN single point with density of states (17 atoms, 6×6×6 k-mesh, 12×12×12 k-mesh for the density of states, spin-polarised): 22 s on 16 vCPUs (AMD EPYC)."]}}